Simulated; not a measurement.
{"formula": "Ba2InNbO6", "space_group": "Fm-3m", "property": "point defect", "of": {"defect": "In on Nb's site"}, "method": {"name": "HSE06 supercell at one k-point, with the atoms held where r²SCAN left them after a search in PBEsol, and corrected for its size", "program": "VASP 6.6.1, with our DFT code for the band gap and the permittivities, and pydefect 0.10.1 for the correction", "known_error": "This sort of defect wasn't checked systematically, but donors' levels deeper than 0.1 eV were 0.3 eV from measured ones on average, and anion vacancies' 0.5 eV."}, "notes": ["This In has no valence electron left to give once the defect's charge is −2, so at 0 the further holes are on the host's atoms. Only the nearest neighbours are listed, so longer bonds may be left out.", "In such a compound of Nb, HSE06's gap may be too wide as well as too narrow, and the levels' depths err with it.", "The remaining notes are on the crystal's structure and ground state.", "In a wide-gap oxide of Ti, V, Nb, Ta, Mo or W, the gap in r²SCAN is typically 0 to 15% below the measured edge of absorption, by our tests."], "caution": "Some of these results are doubtful; see the notes after them.", "structure": {"cell": {"a": 8.307}, "sites": [["Ba", "8c", 0.25, 0.25, 0.25], ["In", "4a", 0, 0, 0], ["Nb", "4b", 0.5, 0.5, 0.5], ["O", "24e", 0.2603, 0, 0]], "relaxed_in": "r²SCAN", "starting_structure": "a calculated one from the Materials Project"}, "values": {"host_band_gap_eV": 5.12, "stable_charges": [0, -2], "further_charges_may_be_stable": true, "transition_levels": [{"charges": "0/-2", "above_valence_band_eV": 0.83, "below_conduction_band_eV": 4.29}]}, "ground_state": {"method": "r²SCAN", "program": "our DFT code", "energy_above_hull_meV_per_atom": 0, "magnetic_order": "none"}, "notes_on_the_results": {"notes": ["Charges from +2 to −2 were calculated, in a supercell of 60 atoms whose images lie 10.2 Å apart. There, at one mean-value k-point, away from Γ, VASP relaxed 17 defect structures with PBEsol, and then, with r²SCAN, the best at each charge that the defect held. A relaxation stops, often at its first step in the second functional, once it is predicted to gain under 4 meV more in the first or 8 meV in the second, and that gain is counted. One that runs out of steps may have up to 50 meV left. The size correction (after Kumagai and Oba) uses a static permittivity of 29.", "VASP then ran HSE06 on three of the defect's structures and on the perfect cell, with the atoms held. Those are the states that were stable in r²SCAN or might become so, and the hybrid hasn't tested any other charge. The valence-band top is the perfect cell's highest level, moved by r²SCAN's step from its k-point to the true top, and the gap of 5.1 eV is HSE06's by our DFT code.", "As the Fermi level rises through the gap, the defect's charge goes from 0 to −2. (0/−2) lies 0.83 eV above the valence-band top and 4.29 eV below the conduction-band bottom. It takes more than one electron at once, but there the charge −1 lies 0.10 eV higher, so near that a negative U isn't shown. No positive state was found to be stable in the gap.", "Counting from the valence-band top, the study from r²SCAN's energies, in the same gap, has (0/−2) at 0.77 eV. Not all of that study's levels are settled.", "At a charge of −2, it has 6 O at 2.11 Å, where Nb had 6 O at 1.99 Å. At a charge of 0, it has 6 O at 2.03 to 2.18 Å, where Nb had 6 O at 1.99 Å, and 2 O atoms have moved 0.7 to 0.8 Å off their sites, and two O have formed a bond of 1.58 Å.", "At a charge of 0, HSE06 leaves a force of 0.8 eV/Å, net of any in the perfect cell, on an atom, so that state might gain up to some tenths of an eV by relaxing.", "Not every starting structure settled in the search for a distortion that traps a hole at a charge of −2, so a lower state at a charge of −1 may have been missed."]}, "run_times": {"this_property": ["Our DFT code, r²SCAN single point (10 atoms, 4×4×4 k-mesh): 7 s on 4 vCPUs (AMD EPYC).", "Our DFT code, HSE06 single point (10 atoms, 4×4×4 k-mesh): 28 s on 16 vCPUs (AMD EPYC).", "Our DFT code, r²SCAN single point with band energies (10 atoms, 5×5×5 k-mesh, bands at 4 k-points): 13 s on 4 vCPUs (AMD EPYC).", "Our DFT code, r²SCAN DFPT Γ-point phonons, permittivity and Born charges with their ground state (10 atoms, 4×4×4 k-mesh, further k-points of its own for the field's response): 39 s on 4 vCPUs (AMD EPYC).", "pydefect, finite-size charge corrections, 23 runs: 2 to 4 s each on 4 vCPUs (AMD EPYC), summing to 54 s.", "Its runs, timed or not, include those on the perfect crystal, and the semilocal search for the defect's structures."]}}